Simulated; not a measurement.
{"formula": "KNbF6", "space_group": "P4_2/mcm", "property": "band gap", "method": {"name": "HSE06, without phonons or spin–orbit coupling, but for the values that name the coupling", "program": "dft", "known_error": "We have no test on such crystals, and in our tests on other compounds of early transition metals HSE06 was usually wider than the measured gap, mostly an edge of absorption, by 0.4 to 1.0 eV."}, "values": {"band_gap_eV": 7.59, "gap_type": "indirect, but nearly direct", "valence_top_at": "Γ", "conduction_bottom_at": "M", "least_direct_gap_eV": 7.61, "least_direct_gap_at": "Γ", "band_gap_with_spin_orbit_eV": 7.56}, "structure": {"cell": {"a": 5.262, "c": 9.673}, "sites": [["K", "2b", 0, 0, 0.25], ["Nb", "2c", 0.5, 0.5, 0], ["F", "4i", 0.2429, 0.2429, 0], ["F", "8o", 0.3181, 0.3181, 0.362]], "relaxed_in": "r²SCAN", "starting_structure": "a calculated one from the Materials Project"}, "ground_state": {"method": "r²SCAN", "program": "dft", "energy_above_hull_meV_per_atom": 0, "band_gap_eV": 6.12, "magnetic_order": "none"}, "notes_on_the_results": {"notes": ["The gap with spin–orbit coupling is HSE06's, less the 0.03 eV that the coupling takes from the gap in r²SCAN on this structure.", "The remaining notes are on the crystal's structure and ground state.", "The crystal's relaxation began in space group P-4c2 with 16 atoms in the primitive cell, and ended within 0.03 Å of the higher symmetry of space group P4_2/mcm."]}, "run_times": {"this_property": ["HSE06 single point with band energies (16 atoms, 18 k-points, bands at 5 k-points): 14 s on 16 vCPUs (AMD EPYC).", "r²SCAN+SOC single point with band energies (16 atoms, 36 k-points, with a search for the band edges over many further k-points): 13 s on 16 vCPUs (AMD EPYC).", "Together these used 7.2 vCPU-minutes.", "Of these, the runs added for a study of the band edges with spin–orbit coupling (methods run: r²SCAN+SOC) used 3.5 vCPU-minutes.", "A calculation may also rest on runs that weren't added for it."]}}